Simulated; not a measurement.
{"formula": "Lu15YO24", "space_group": "C2", "property": "electronic permittivity and Born charges", "method": {"name": "HSE06 perturbation theory, with the ions held, on the structure from r²SCAN", "program": "dft", "known_error": "In our tests of HSE06 on 19 crystals without moments, the electronic permittivity was typically 2% from the measured one, and at worst 35% too low."}, "notes": ["The indices and the reflectance, at normal incidence, hold well below the gap and above the vibrations, and the polarisability is by Clausius and Mossotti's relation. A single permittivity is a mean over directions, and the single index and the reflectance follow from the mean electronic permittivity. The principal indices are listed lowest first, and the birefringence is their spread.", "Tensors have x along a and y in the plane of a and b, and a Born tensor is that of the atom at its site's listed position, with a row for each direction of the field. An element's sites are numbered in the structure's order.", "The structure's stability wasn't tested in HSE06.", "The remaining notes are on the crystal's structure and ground state.", "The gap in r²SCAN is typically 20 to 30% too narrow, by our tests."], "caution": "Some of these results are doubtful; see the notes after them.", "values": {"electronic_permittivity": 3.62, "refractive_index": 1.9, "principal_refractive_indices": [1.902, 1.903, 1.903], "birefringence": 0.001, "reflectance_below_the_gap": 0.097, "electronic_polarisability_Å3_per_formula_unit": 62.2, "electronic_permittivity_tensor": [[3.62, 0, 0], [0, 3.62, 0], [0, 0, 3.62]], "born_charges_e": [{"site": "Lu1", "mean": 3.54, "tensor": [[3.98, 0, 0.14], [0, 3.39, 0], [0.2, 0, 3.24]]}, {"site": "Lu2", "mean": 3.53, "tensor": [[3.25, 0, 0.21], [0, 3.39, 0], [0.16, 0, 3.97]]}, {"site": "Lu3", "mean": 3.54, "tensor": [[3.97, 0, 0.15], [0, 3.38, 0], [0.21, 0, 3.26]]}, {"site": "Lu4", "mean": 3.53, "tensor": [[3.59, -0.28, -0.2], [-0.24, 3.43, 0.24], [-0.2, 0.28, 3.58]]}, {"site": "Lu5", "mean": 3.54, "tensor": [[3.58, 0.26, -0.18], [0.22, 3.43, -0.23], [-0.18, -0.27, 3.6]]}, {"site": "Lu6", "mean": 3.54, "tensor": [[3.42, -0.23, 0.02], [-0.27, 3.8, -0.29], [0.02, -0.25, 3.39]]}, {"site": "Lu7", "mean": 3.54, "tensor": [[3.4, 0.25, 0.02], [0.28, 3.81, 0.27], [0.02, 0.23, 3.4]]}, {"site": "Lu8", "mean": 3.68, "tensor": [[3.25, -0.6, -0.05], [-0.59, 3.68, 0.04], [0.01, -0.04, 4.12]]}, {"site": "Lu9", "mean": 3.69, "tensor": [[4.13, -0.04, 0.03], [0.04, 3.69, -0.62], [-0.03, -0.62, 3.26]]}, {"site": "Y", "mean": 3.64, "tensor": [[3.35, 0, 0.19], [0, 3.52, 0], [0.14, 0, 4.06]]}, {"site": "O1", "mean": -2.38, "tensor": [[-2.31, -0.34, 0.06], [-0.22, -2.63, 0], [0.02, -0.04, -2.21]]}, {"site": "O2", "mean": -2.38, "tensor": [[-2.21, -0.04, 0.01], [0, -2.63, -0.23], [0.05, -0.34, -2.31]]}, {"site": "O3", "mean": -2.38, "tensor": [[-2.31, 0.34, 0.05], [0.22, -2.63, -0.01], [0.01, 0.04, -2.21]]}, {"site": "O4", "mean": -2.41, "tensor": [[-2.26, 0.04, 0.02], [-0.01, -2.65, 0.22], [0.05, 0.32, -2.31]]}, {"site": "O5", "mean": -2.38, "tensor": [[-2.23, -0.06, -0.14], [-0.12, -2.29, -0.17], [-0.25, -0.16, -2.64]]}, {"site": "O6", "mean": -2.38, "tensor": [[-2.21, 0.06, -0.14], [0.12, -2.29, 0.17], [-0.25, 0.16, -2.65]]}, {"site": "O7", "mean": -2.38, "tensor": [[-2.64, -0.17, -0.26], [-0.18, -2.29, -0.13], [-0.14, -0.07, -2.21]]}, {"site": "O8", "mean": -2.39, "tensor": [[-2.65, 0.17, -0.25], [0.17, -2.3, 0.15], [-0.15, 0.08, -2.21]]}, {"site": "O9", "mean": -2.39, "tensor": [[-2.27, -0.09, 0.14], [-0.14, -2.23, 0.24], [0.19, 0.13, -2.66]]}, {"site": "O10", "mean": -2.38, "tensor": [[-2.65, -0.13, 0.19], [-0.24, -2.23, 0.14], [0.14, 0.09, -2.27]]}, {"site": "O11", "mean": -2.38, "tensor": [[-2.27, 0.09, 0.15], [0.14, -2.23, -0.24], [0.2, -0.14, -2.64]]}, {"site": "O12", "mean": -2.4, "tensor": [[-2.63, 0.16, 0.2], [0.25, -2.27, -0.15], [0.15, -0.1, -2.3]]}]}, "structure": {"cell": {"a": 14.66, "b": 10.375, "c": 10.372, "beta": 134.95}, "sites": [["Lu", "2a", 0, -0.0003, 0], ["Lu", "2a", 0, 0.5, 0], ["Lu", "2b", 0, 0.0663, 0.5], ["Lu", "4c", 0.0331, 0.2822, 0.7838], ["Lu", "4c", 0.0337, 0.7836, 0.2833], ["Lu", "4c", 0.2493, 0.0326, 0.0319], ["Lu", "4c", 0.2496, 0.0333, 0.5332], ["Lu", "4c", 0.2494, 0.2836, 0.2493], ["Lu", "4c", 0.2492, 0.7821, 0.2484], ["Y", "2b", 0, 0.5653, 0.5], ["O", "4c", 0.1083, 0.1531, 0.0111], ["O", "4c", 0.1082, 0.653, 0.2055], ["O", "4c", 0.1083, 0.9131, 0.511], ["O", "4c", 0.1104, 0.4108, 0.71], ["O", "4c", 0.1192, 0.8808, 0.9778], ["O", "4c", 0.1201, 0.1859, 0.4789], ["O", "4c", 0.1199, 0.381, 0.2618], ["O", "4c", 0.1214, 0.6862, 0.7648], ["O", "4c", 0.1522, 0.1404, 0.7821], ["O", "4c", 0.1522, 0.4247, 0.0227], ["O", "4c", 0.1531, 0.9247, 0.2829], ["O", "4c", 0.1549, 0.6437, 0.5235]], "relaxed_in": "r²SCAN", "starting_structure": "a guess, made by putting other elements into another crystal's structure, and relaxing or resizing it with learned potentials"}, "ground_state": {"method": "r²SCAN", "program": "dft", "energy_above_hull_meV_per_atom": 1, "magnetic_order": "none"}, "notes_on_the_results": {"notes": ["Those differ slightly, which adds to the error of any difference between the runs, and can by itself fail a check.", "The field's k-mesh was a little too coarse. So HSE06's response is corrected by two thirds of the change that r²SCAN shows from that mesh to a converged one, since HSE06's electronic permittivity changed by about that share in our tests. Uncorrected, the mean electronic permittivity is 3.57."]}, "run_times": {"this_property": ["HSE06 single point (40 atoms, 4 k-points): 78 s on 16 vCPUs (Intel Xeon).", "HSE06 DFPT permittivity and Born charges with their ground state (40 atoms, 4 k-points): 17 min on 16 vCPUs (AMD EPYC).", "r²SCAN DFPT permittivity and Born charges with their ground state (40 atoms, 4 k-points): 3.4 min on 16 vCPUs (Intel Xeon).", "r²SCAN DFPT permittivity and Born charges with their ground state (40 atoms, 24 k-points, further k-points of its own for the field's response): 78 s on 16 vCPUs (Intel Xeon).", "Together these used 6.1 vCPU-hours."]}}